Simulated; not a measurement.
{"formula": "Y5Sn4", "space_group": "P6_3/mcm", "property": "Bader charges", "method": {"name": "r²SCAN, with Bader's analysis of the density", "program": "our DFT code", "known_error": "In our tests on over 100 crystals, our DFT code's and VASP's mean charges of an element differed by 0.01 e in the median, and by about 0.3 e at most, in perchlorates, where our DFT code's match a calculation with all the electrons."}, "notes": ["Sites are numbered by element in the order of the structure's list, and are given only where an element's atoms differ by 0.05 e or more.", "A Bader charge is not an oxidation state: in a salt it's usually smaller, and in an alloy it also counts how the atoms share the space.", "Our own script averages the atoms' charges, and gives any maximum of the density on a bond between two like atoms of a non-metal or metalloid to those atoms.", "Electrons between the atoms, as in an electride, count as an atom's unless the density has a maximum there.", "The values leave out spin–orbit coupling."], "caution": "The crystal's structure or ground state is in some doubt; see the notes after the results.", "values": {"mean_charges_e": {"Y": 1.48, "Sn": -1.85}, "charges_of_unlike_sites_e": {"Y1": 1.4, "Y2": 1.54, "Sn1": -1.41, "Sn2": -2.0}, "mean_basin_volumes_Å3": {"Y": 18.3, "Sn": 39.4}}, "structure": {"cell": {"a": 9.331, "c": 6.596}, "sites": [["Y", "4d", "1/3", "2/3", 0], ["Y", "6g", 0.2679, 0, 0.25], ["Sn", "2b", 0, 0, 0], ["Sn", "6g", 0.6103, 0, 0.25]], "relaxed_in": "r²SCAN", "starting_structure": "a calculated one from the Open Quantum Materials Database"}, "ground_state": {"method": "r²SCAN", "program": "our DFT code", "energy_above_hull_meV_per_atom": 70, "magnetic_order": "none"}, "notes_on_the_results": {"notes": ["The remaining notes are on the crystal's structure and ground state.", "The crystal lies 70 meV per atom above another structure of this formula, one from the Materials Project in space group Pnma."]}, "run_times": {"this_property": ["Our DFT code, r²SCAN single point with Bader charges (18 atoms, 216 k-points): 19 s on 16 vCPUs (Intel Xeon)."]}}